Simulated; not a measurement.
{"formula": "MgRh6As4", "space_group": "P-6m2", "property": "Bader charges", "method": {"name": "r²SCAN, with Bader's analysis of the density", "program": "our DFT code", "known_error": "In our tests on over 100 crystals, our DFT code's and VASP's mean charges of an element differed by 0.01 e in the median, and by about 0.3 e at most, in perchlorates, where our DFT code's match a calculation with all the electrons."}, "notes": ["Sites are numbered by element in the order of the structure's list, and are given only where an element's atoms differ by 0.05 e or more.", "A Bader charge is not an oxidation state: in a salt it's usually smaller, and in an alloy it also counts how the atoms share the space.", "Our own script averages the atoms' charges, and gives any maximum of the density on a bond between two like atoms of a non-metal or metalloid to those atoms.", "Electrons between the atoms, as in an electride, count as an atom's unless the density has a maximum there."], "values": {"mean_charges_e": {"Mg": 1.65, "Rh": -0.23, "As": -0.07}, "charges_of_unlike_sites_e": {"Rh1": -0.08, "Rh2": -0.38, "As1": 0.09, "As2": -0.12}, "mean_basin_volumes_Å3": {"Mg": 6.3, "Rh": 16.3, "As": 15.6}}, "structure": {"cell": {"a": 7.288, "c": 3.626}, "sites": [["Mg", "1a", 0, 0, 0], ["Rh", "3j", 0.5346, 0.4654, 0], ["Rh", "3k", 0.1937, 0.8063, 0.5], ["As", "1c", "1/3", "2/3", 0], ["As", "3k", 0.8134, 0.1866, 0.5]], "relaxed_in": "r²SCAN", "starting_structure": "a measured one from the Crystallography Open Database"}, "ground_state": {"method": "r²SCAN", "program": "our DFT code", "energy_above_hull_meV_per_atom": 24, "magnetic_order": "none"}, "run_times": {"this_property": ["Our DFT code, r²SCAN single point with Bader charges (11 atoms, 686 k-points): 49 s on 4 vCPUs (AMD EPYC)."]}}